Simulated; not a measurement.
{"formula": "MgCdSn2As4", "space_group": "I-4", "property": "surface energy and band edges", "of": {"face": "(1 0 1)", "terminations": ["half a plane of Cd, with As at 0.68 Å and Sn at 1.36 Å beneath it as cut", "half a plane of Cd, with As at 0.69 Å and Mg at 1.36 Å beneath it as cut"]}, "method": {"name": "r²SCAN+rVV10 on a slab, with HSE06 for the band edges that are marked so", "program": "dft", "known_error": "We haven't tested such a face's values against measurement."}, "notes": ["The surface stress is rough: in our test on one face of a metal, it went from 0.8 to 1.9 N/m with the mesh and the thickness.", "The cut leaves half of one plane on each side, and a face that ends in a whole plane can have very different values.", "The cut breaks 4.9 Cd–As (2.65 Å), 2.5 Mg–As (2.61 Å) and 2.5 Sn–As (2.61 Å) bonds per nm², for the two new faces together.", "The slab's two sides differ, so its energy and stress are their means, and any pair of numbers is in the order of the terminations.", "The slab is bare and stoichiometric. A learned potential (PET-OMat) chose its cut and starting positions, from which r²SCAN+rVV10 relaxed it, with its middle held. A reconstruction may have been missed.", "The values leave out spin–orbit coupling."], "caution": "Some of these results are doubtful; see the notes after them.", "structure": {"cell": {"a": 6.094, "c": 11.909}, "sites": [["Mg", "2a", 0, 0, 0], ["Cd", "2c", 0, 0.5, 0.25], ["Sn", "2b", 0, 0, 0.5], ["Sn", "2d", 0, 0.5, 0.75], ["As", "8g", 0.2469, 0.2521, 0.8765]], "relaxed_in": "r²SCAN+rVV10", "starting_structure": "a calculated one from the Open Quantum Materials Database", "slab": {"atoms": 64, "thickness_A": 21.7, "surface_cell": {"a": 7.35, "b": 11.33, "gamma": 101.7}}}, "values": {"mean_surface_energy_J_per_m2": 0.82, "ionisation_energy_eV": null, "electron_affinity_eV": null, "mean_tensile_surface_stress_averaged_over_directions_N_per_m": 0.7, "outer_atoms_move_out_from_slab_middle_A": [{"Cd": -1.11}, {"Cd": -0.98}]}, "ground_state": {"method": "r²SCAN+rVV10", "program": "dft", "energy_above_hull_meV_per_atom": 0, "magnetic_order": "none"}, "notes_on_the_results": {"notes": ["Once relaxed, the slab seems to have an electric field inside, which tilts its levels from one face to the other. So its levels are unreliable, and aren't given as values.", "Relaxing forms new As–As bonds of 2.45 Å.", "It moves As atoms by up to 1.4 Å, so the values are of a face that has rearranged, and may no longer end as it was cut.", "The slab has no gap, because its faces have states of their own or charge passes between them. Moments or a larger reconstruction could open a gap and lower the energy.", "Another cut of this face, which the learned potential puts about as low or lower, wasn't calculated to the end or failed a check.", "The remaining notes are on the crystal's structure and ground state.", "At its size, the gap in r²SCAN+rVV10 is typically 20 to 40% too narrow, by our tests, and can be under half the real one."]}, "run_times": {"this_property": ["The learned potential PET-OMat, first guess at the structure, which DFT may not use (8 atoms): 8 s on 4 vCPUs (AMD EPYC).", "The learned potential PET-OMat, screening and relaxations of candidate slabs, 4 runs (at most 128 atoms): from 20 s (1 face) to 3.0 min (14 faces) on 16 vCPUs, summing to 5.7 min.", "r²SCAN+rVV10 single point, 24 runs: from 17 s (24 atoms, 9 k-points, cell with vacuum) to 4.4 min (64 atoms, 40 k-points, cell with vacuum) on 16 vCPUs (AMD EPYC), summing to 32 min.", "r²SCAN+rVV10 single point, 2 runs (8 atoms): 21 s (128 k-points) and 27 s (140 k-points) on 4 vCPUs (AMD EPYC).", "r²SCAN+rVV10 relaxation in a fixed cell, 7 runs (cell with vacuum): from 35 s (24 atoms, 9 k-points, 5 steps) to 5.1 min (64 atoms, 20 k-points, 6 steps) on 16 vCPUs (AMD EPYC), summing to 16 min.", "r²SCAN+rVV10 single point with band energies, 2 runs (cell with vacuum): 82 s (40 atoms, 16 k-points, bands at 20 k-points) and 4.0 min (64 atoms, 15 k-points, bands at 17 k-points) on 16 vCPUs (AMD EPYC).", "r²SCAN+rVV10 single point with band energies, 2 runs (8 atoms, bands at 1 k-point): 8 s (75 k-points) and 10 s (5×5×5 k-mesh) on 4 vCPUs (AMD EPYC).", "HSE06 single point (8 atoms, 75 k-points): 18 s on 16 vCPUs (AMD EPYC).", "HSE06 single point (24 atoms, 9 k-points, cell with vacuum): 9.7 min on 16 vCPUs (AMD EPYC).", "HSE06 single point, 2 runs (48 atoms, 6 k-points, cell with vacuum): 33 to 36 min each on 32 vCPUs (AMD EPYC).", "Together these used 55 vCPU-hours.", "These runs were for 5 cuts of its faces together."]}}